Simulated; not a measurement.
{"series": "TaCl*, on the clean faces of conductors", "what_changes": "the face", "about": "These values are gathered from the members' own records, and the series may have further members that aren't given here. A pair of members is compared in the methods that have both. The methods disagree on it if two put it in opposite orders, each by more than any stated margin, and it's otherwise too close to tell if one is within that margin. Signs are counted likewise. A percentage is null where the mean size is within the margin. Agreement between methods doesn't show that they're right.", "quantities": [{"quantity": "the energy of Ta(solid) + HCl(g) → TaCl* + 0.5 H2(g), in eV", "methods_and_checks": ["Plane-wave PAW DFT. rev-vdW-DF2 made the structures and vibrations, from starts that learned potentials proposed, and r²SCAN+rVV10, optB88-vdW and RPBE are single points on those structures. optB88-vdW is close kin to rev-vdW-DF2, so their agreement shows little, and RPBE has no dispersion, so it binds large fragments too weakly. A star marks what is adsorbed. Each fragment is alone in its cell on a clean face, where a film that grows is crowded and rough. Energies are electronic, with no zero-point energy unless they say so. Against 9 binding energies of H, O and small molecules on Ru, Rh and Ir, derived from measurements, the mean absolute error was 0.33 eV (29% of the mean size) in rev-vdW-DF2, 0.49 (43%) in r²SCAN+rVV10, 0.33 (29%) in optB88-vdW and 0.29 (25%) in RPBE. In rev-vdW-DF2, all of them were too strong. RPBE's error is mostly that of NH₃ and two alkanes, which it binds too weakly or not at all. In rev-vdW-DF2, 7 differences between them of over 0.2 eV (0.61 on average) were 25% off, and 100% had the right sign. So rev-vdW-DF2 missed our pass mark (0.2 eV and 25%, with differences under 50% off and 85% right in sign). Trends between faces are barely tested. No measured case had a halogen, a precursor or a large ligand, or was on Mo or a compound. In all 26 whole reactions that were checked against tabulated enthalpies (of metal halides, carbonyls and RuO₄), all four methods put the way from the gaseous precursor to the film too far uphill, by a mean 1.6 to 1.9 eV a molecule (47% to 57% of the mean size). Their spread doesn't show this error, and how it's shared among the steps is unknown."], "members": [{"member": "Al₃Ta(110)", "rev-vdW-DF2": -0.19, "r²SCAN+rVV10": -0.28, "optB88-vdW": -0.32, "RPBE": -0.21}, {"member": "TaSi₂(10-12)", "rev-vdW-DF2": -1.68, "r²SCAN+rVV10": -1.9, "optB88-vdW": -1.7, "RPBE": -1.63}, {"member": "ε-TaN(10-11)", "rev-vdW-DF2": -1.39, "r²SCAN+rVV10": -1.46, "optB88-vdW": -1.51, "RPBE": -1.11}], "agreement": {"margin": 0.05, "all methods but RPBE": {"on_each_member's_sign": {"agree": 3, "disagree": 0}, "on_each_pair's_order": {"agree": 3, "disagree": 0}}, "all methods": {"on_each_member's_sign": {"agree": 3, "disagree": 0}, "on_each_pair's_order": {"agree": 3, "disagree": 0}}, "r²SCAN+rVV10 against rev-vdW-DF2": {"on_each_member's_sign": {"agree": 3, "disagree": 0}, "on_each_pair's_order": {"agree": 3, "disagree": 0}, "mean_difference": -0.127, "mean_absolute_difference_as_percent_of_the_mean_size": 11.7, "mean_absolute_difference_in_changes_between_members_as_percent_of_their_mean_size": 10.1}, "optB88-vdW against rev-vdW-DF2": {"on_each_member's_sign": {"agree": 3, "disagree": 0}, "on_each_pair's_order": {"agree": 3, "disagree": 0}, "mean_difference": -0.09, "mean_absolute_difference_as_percent_of_the_mean_size": 8.3, "mean_absolute_difference_in_changes_between_members_as_percent_of_their_mean_size": 7.4}, "RPBE against rev-vdW-DF2": {"on_each_member's_sign": {"agree": 3, "disagree": 0}, "on_each_pair's_order": {"agree": 3, "disagree": 0}, "mean_difference": 0.103, "mean_absolute_difference_as_percent_of_the_mean_size": 10.7, "mean_absolute_difference_in_changes_between_members_as_percent_of_their_mean_size": 20.1}}}]}